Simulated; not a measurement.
{"formula": "Ba3ZnO4", "space_group": "R-3c", "property": "surface energy and band edges", "of": {"face": "(0 0 0 1)", "termination": "half a plane of O, with Ba3ZnO3 at 1.38 Å beneath it as cut"}, "method": {"name": "r²SCAN on a slab, with HSE06 for the band edges that are marked so", "program": "dft", "known_error": "In our tests on ten faces, ionisation energies were on average 0.4 eV off in HSE06 and 0.8 in r²SCAN, and up to 1.1 and 1.7 too low (MgO), and seven faces' affinities 0.3 and 0.4 eV off on average, and up to 0.9 and 1.2; the surface energy is untested."}, "notes": ["The band edges are the crystal's own, and leave out the face's states in the gap.", "The cut leaves half of one plane on each side, and a face that ends in a whole plane can have very different values.", "The cut breaks 16.6 Ba–O (2.76 to 2.84 Å) bonds per nm², for the two new faces together.", "The slab is bare and stoichiometric. A learned potential (PET-OMat) chose its cut and starting positions, from which r²SCAN relaxed it, with its middle held. A reconstruction may have been missed.", "The remaining notes are on the crystal's structure and ground state.", "The gap in r²SCAN is typically 20 to 30% too narrow, by our tests."], "caution": "Some of these results are doubtful; see the notes after them.", "structure": {"cell": {"a": 7.904, "c": 16.534}, "sites": [["Ba", "18e", 0.4118, 0, 0.25], ["Zn", "6a", 0, 0, 0.25], ["O", "6b", 0, 0, 0], ["O", "18e", 0.7624, 0, 0.25]], "relaxed_in": "r²SCAN", "starting_structure": "a calculated one, made by putting other elements into a structure from the Materials Project or the Crystallography Open Database and relaxing it with the learned potential PET-OMat", "slab": {"atoms": 96, "thickness_A": 16.5, "surface_cell": {"a": 7.9, "b": 13.69, "gamma": 90.0}}}, "values": {"surface_energy_J_per_m2": 0.46, "ionisation_energy_eV": 3.0, "electron_affinity_eV": 0.48, "ionisation_energy_hse06_eV": 3.62, "electron_affinity_hse06_eV": 0.14, "gap_at_face_eV": 2.15, "empty_surface_states_below_conduction_bottom_eV": 0.37, "tensile_surface_stress_averaged_over_directions_N_per_m": 0.5, "outer_atoms_move_out_from_slab_middle_A": {"O": -1.69}}, "ground_state": {"method": "r²SCAN", "program": "dft", "energy_above_hull_meV_per_atom": 27, "magnetic_order": "none"}, "notes_on_the_results": {"notes": ["Relaxing forms new Zn–O bonds of 2.01 Å.", "It moves O atoms by up to 1.7 Å, so the values are of a face that has rearranged, and may no longer end as it was cut.", "The surface energy isn't converged with thickness: a thinner slab gives 0.53 J/m².", "The lowest of the face's empty states lies only 0.85 eV under the vacuum level, and so may reach well outside the face.", "The surface stress isn't converged with thickness: a thinner slab gives 0.2 N/m."]}, "run_times": {"this_property": ["The learned potential PET-OMat, first guess at the structure, which DFT may not use (16 atoms): 10 s on 4 vCPUs (AMD EPYC).", "The learned potential PET-OMat, screening and relaxations of candidate slabs, 3 runs (at most 128 atoms): from 70 s (1 face) to 9.0 min (13 faces) on 16 vCPUs (AMD EPYC), summing to 12 min.", "r²SCAN relaxation in a fixed cell, 2 runs (6 k-points, cell with vacuum, 5 steps): 4 s (48 atoms) and 5 s (64 atoms) on one H100 GPU.", "r²SCAN relaxation in a fixed cell (64 atoms, 6 k-points, cell with vacuum, 6 steps): 4.6 min on 4 vCPUs (Intel Xeon Platinum 8488C).", "r²SCAN single point, 3 runs: from 16 s (48 atoms, 6 k-points, cell with vacuum) to 49 s (64 atoms, 6 k-points, cell with vacuum) on 16 vCPUs (AMD EPYC), summing to 86 s.", "r²SCAN single point, 3 runs: from 15 s (16 atoms, 42 k-points) to 4.2 min (64 atoms, 6 k-points, cell with vacuum) on 4 vCPUs, summing to 5.0 min.", "r²SCAN relaxation in a fixed cell, 5 runs (6 k-points, cell with vacuum): from 58 s (80 atoms, 7 steps) to 97 s (96 atoms, 7 steps) on 16 vCPUs (AMD EPYC), summing to 6.3 min.", "r²SCAN single point, 9 runs (cell with vacuum): from 16 s (64 atoms, 2 k-points) to 58 s (96 atoms, 6 k-points) on 16 vCPUs (AMD EPYC), summing to 4.9 min.", "r²SCAN single point (32 atoms, 24 k-points): 25 s on 4 vCPUs (AMD EPYC).", "r²SCAN single point with band energies, 4 runs (6 k-points, cell with vacuum): from 66 s (80 atoms, bands at 14 k-points) to 2.6 min (96 atoms, bands at 14 k-points) on 16 vCPUs (AMD EPYC), summing to 7.5 min.", "r²SCAN single point with band energies, 2 runs (16 atoms, bands at 1 k-point): 6 s (3×3×3 k-mesh) and 8 s (50 k-points) on 4 vCPUs (AMD EPYC).", "HSE06 single point with band energies (16 atoms, 50 k-points, bands at 3 k-points): 26 s on 16 vCPUs (AMD EPYC).", "HSE06 single point, 4 runs (cell with vacuum): from 72 s (64 atoms, 2 k-points) to 2.2 min (64 atoms, 4 k-points) on 16 vCPUs (AMD EPYC), summing to 6.2 min.", "Together these used 11 vCPU-hours and 9 s of an H100.", "These runs were for 4 cuts of its faces together."]}}